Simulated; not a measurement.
{"formula": "SrAgBiF6", "space_group": "P4_2nm", "property": "refractive index and optical absorption", "method": {"name": "r²SCAN by independent particles, moved to HSE06's gap, without excitons, local fields, phonons or spin–orbit coupling", "program": "dft", "known_error": "In our tests on 54 crystals with direct gaps over 1.2 eV, it missed the refractive index measured below the gap by 3% on average, while Abbe numbers were about a quarter too high, and absorption near the edge was often only half the measured."}, "notes": ["If p, d or f levels of Bi form a band edge, spin–orbit coupling mixes them, which can brighten a weak or forbidden transition, though not one that parity forbids.", "The onsets share the error of HSE06's gap. In our tests on 56 compounds of Tl, Pb or Bi, HSE06 without spin–orbit coupling missed the measured gap by 0.5 eV on average, and was usually too wide.", "Coordinates of k are in the reciprocal axes of the conventional cell.", "The remaining notes are on the crystal's structure and ground state.", "r²SCAN puts Cu's and Ag's filled d levels too high, so such a compound's gap is typically 1 to 2 eV too narrow, and can close.", "With spin–orbit coupling a gap in r²SCAN is usually too narrow, so it needn't be nearer the real one than the gap without."], "caution": "Some of these results are doubtful; see the notes after them.", "values": {"refractive_index_at_long_wavelengths": 1.57, "electronic_permittivity": 2.47, "refractive_index_at_589_nm": 1.59, "refractive_index_at_589_nm_by_polarisation": {"across c": 1.58, "along c": 1.62}, "birefringence_at_long_wavelengths": 0.035, "birefringence_at_589_nm": 0.036, "abbe_number": 44, "onset_of_direct_absorption_at_1_per_μm_eV": 5.27, "onset_above_band_gap_eV": 0.17, "onset_of_direct_absorption_at_10_per_μm_eV": 5.73, "direct_absorption_at_589_nm_per_μm": 0, "efficiency_of_an_ideal_solar_cell_0.5_μm_thick_by_direct_absorption_percent": 0.0}, "structure": {"cell": {"a": 5.406, "c": 11.425}, "sites": [["Ag", "2a", 0, 0, 0], ["Sr", "2a", 0, 0, 0.3338], ["Bi", "2a", 0, 0, 0.664], ["F", "4c", 0.1889, 0.1889, 0.5061], ["F", "4c", 0.1871, 0.1871, 0.8155], ["F", "4c", 0.2047, 0.2047, 0.1731]], "relaxed_in": "r²SCAN", "starting_structure": "a calculated one from the Alexandria database"}, "ground_state": {"method": "r²SCAN", "program": "dft", "energy_above_hull_meV_per_atom": 107, "magnetic_order": "none"}, "notes_on_the_results": {"notes": ["Every transition is moved up by 1.39 eV, which makes the least direct gap 5.22 eV, as in HSE06. The band gap in HSE06 is 5.09 eV, and without phonons nothing is absorbed between the two.", "The transition across r²SCAN's least direct gap, at a point near k = (0.5, 0.1, 0.5), is weak: its Kane energy 2|p|²/m is 0.02 eV, as a mean over polarisations (0.03 across c and 0.01 along c). The first transition at that point whose mean Kane energy is 1 eV or more lies 1.48 eV higher.", "The polarisations' onsets lie close together: their spread, from where one reaches 1 per μm to where all do, is 0.04 eV.", "Up to 12 eV, the mean ε₂, smoothed, has 5 peaks, of which the lowest in energy and the most prominent are 2.4 at 6.9 eV, 1.3 at 7.6 eV, 2.4 at 8.6 eV and 2.2 at 10.2 eV.", "Spin–orbit coupling, which is left out, narrows the least direct gap by 0.70 eV, and may move the onsets by as much."]}, "run_times": {"this_property": ["HSE06 single point with band energies (18 atoms, 16 k-points, bands at 5 k-points): 45 s on 16 vCPUs (AMD EPYC).", "r²SCAN single point with independent-particle optics, 2 runs (18 atoms, 75 k-points): 44 s (1 k-point for the optics, 46 empty bands) and 5.7 min (76 empty bands) on 4 vCPUs (AMD EPYC).", "Together these used 38 vCPU-minutes."]}}